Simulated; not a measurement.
{"material": "amorphous Al₀.₇Ga₀.₃O₁.₂₉N₀.₁₄ on 4H-SiC", "family": "amorphous insulators on GaN and silicon carbide", "design": {"channel": "4H-SiC", "host": "Al", "guest": "Ga", "share": 0.3, "nitrogen": 0.1}, "what": "one periodic stack of amorphous Al₀.₇Ga₀.₃O₁.₂₉N₀.₁₄ and 4H-SiC(0001), with two interfaces", "formula": "Al35Ga15C120H24N8O75Si120", "method": "Quenched from the melt with the learned potential PET-MAD, and partly relaxed in r²SCAN with the channel's inner planes held. The barriers use this stack's line-up, HSE06 edges for the channel, and dielectric-dependent PBE0 edges for the vibrating glass. The channel is two mirrored halves, whose backs are capped with hydrogen and face each other across a gap.", "check_against_measurements": {"summary": "Barriers for holes were compared with 18 photoemission values from three groups, mostly of simple oxides on GaN. A change of insulator within one group's values was 0.63 eV off, against 1.03 eV for predicting no change, but among the metal oxides alone it was hardly better than predicting no change. Barriers for electrons failed the same check (1.6 eV off, no better than no change), and oxynitrides, the interface's own dipole and the other properties are unchecked.", "properties": {"barrier for holes": {"bar": "missed, with an error in a change of 0.63 eV, where 0.5 was allowed and predicting no change gives 1.03", "least_change_taken_as_resolved": "0.65 eV"}}, "failed": {"barrier for electrons": "an error in a change of 1.63 eV, against a bar of 0.50 and 1.60 for predicting no change"}}, "known_limit": "Against 12 measured cases on GaN and SiC, ten of this method's conduction edges were within about 0.8 eV, as often high as low. MgO's was about 3 eV too low, and that of an oxide of Al and Ti 1.5 eV too high. So a change in the barrier for electrons between insulators was no better than predicting none.", "caveats": ["By our own rule, a cell is partly crystallised if its cations' strongest Bragg peak is over half a perfect crystal's. Glassy ones have 0.15 to 0.4 of it, and some lie between.", "The hybrid's gaps of these glasses can miss those of real films by about 2 eV either way. Silica's is 9.9 eV against a measured 8.9 (Afanas'ev and Stesmans, 2000), and MgO's barriers on GaN are 2.3 eV for holes and 0.1 for electrons, against a measured 1.2 and 2.8 (Supardan and colleagues, 2019)."], "against_photoemission": "This very pair wasn't compared. In the check's Al₂O₃ on 4H-SiC, the insulator's conduction edge over the channel's valence edge is 0.82 eV below one group's measured value, and the barrier for holes is 0.71 eV above one group's measured value. Nitrogen moves the valence edge, and this design may miss by another amount.", "quench_ps": 14.1, "partly_crystallised": false, "strongest_bragg_peak_of_the_cations": 0.19, "barriers_ev": {"electrons": -0.231, "holes": 2.602}, "r2scan_gap_at_one_k_point_ev": 2.589, "largest_force_left_ev_angstrom": 0.106, "structure_from_learned_potential": {"lattice_angstrom": [[9.228, 5.328, 0.0], [-9.228, 5.328, 0.0], [0.0, 0.0, 44.87]], "sites_fractional": [["Si", 0.0008, 0.5006, 0.6104], ["Si", 0.1669, 0.8376, 0.6114], ["Si", 0.0027, 0.0037, 0.6117], ["Si", 0.1649, 0.3326, 0.609], ["Si", 0.334, 0.6685, 0.6104], ["Si", 0.3329, 0.1674, 0.6111], ["Si", 0.505, 0.5027, 0.6143], ["Si", 0.662, 0.8324, 0.6107], ["Si", 0.4956, 0.9961, 0.6098], ["Si", 0.6651, 0.3286, 0.6112], ["Si", 0.8344, 0.6721, 0.6112], ["Si", 0.83, 0.1677, 0.6114], ["C", 0.1675, 0.6702, 0.597], ["C", 0.3318, 0.0016, 0.5964], ["C", 0.1676, 0.1677, 0.5965], ["C", 0.3358, 0.5012, 0.5977], ["C", 0.4985, 0.8321, 0.5959], ["C", 0.5004, 0.3348, 0.5983], ["C", 0.6665, 0.6679, 0.5972], ["C", 0.8328, 0.9999, 0.5982], ["C", 0.6638, 0.1649, 0.596], ["C", 0.8317, 0.5007, 0.5985], ["C", 0.0007, 0.8359, 0.5971], ["C", 0.998, 0.3328, 0.596], ["Si", 0.167, 0.6676, 0.5548], ["Si", 0.3329, 0.0004, 0.5546], ["Si", 0.1668, 0.1666, 0.5545], ["Si", 0.3345, 0.5005, 0.5551], ["Si", 0.4997, 0.8329, 0.5543], ["Si", 0.5, 0.3338, 0.5554], ["Si", 0.6662, 0.6665, 0.5551], ["Si", 0.8332, 0.9998, 0.5553], ["Si", 0.6661, 0.1665, 0.5545], ["Si", 0.8327, 0.5, 0.5553], ["Si", 0.0001, 0.8339, 0.5549], ["Si", 0.9993, 0.333, 0.5545], ["C", 0.1667, 0.5, 0.5407], ["C", 0.3333, 0.8333, 0.5407], ["C", 0.1667, 1.0, 0.5407], ["C", 0.3333, 0.3333, 0.5407], ["C", 0.5, 0.6667, 0.5407], ["C", 0.5, 0.1667, 0.5407], ["C", 0.6667, 0.5, 0.5407], ["C", 0.8333, 0.8333, 0.5407], ["C", 0.6667, 1.0, 0.5407], ["C", 0.8333, 0.3333, 0.5407], ["C", 0.0, 0.6667, 0.5407], ["C", 0.0, 0.1667, 0.5407], ["Si", 0.1667, 0.5, 0.4985], ["Si", 0.3333, 0.8333, 0.4985], ["Si", 0.1667, 1.0, 0.4985], ["Si", 0.3333, 0.3333, 0.4985], ["Si", 0.5, 0.6667, 0.4985], ["Si", 0.5, 0.1667, 0.4985], ["Si", 0.6667, 0.5, 0.4985], ["Si", 0.8333, 0.8333, 0.4985], ["Si", 0.6667, 1.0, 0.4985], ["Si", 0.8333, 0.3333, 0.4985], ["Si", 0.0, 0.6667, 0.4985], ["Si", 0.0, 0.1667, 0.4985], ["C", 0.1667, 0.6667, 0.4845], ["C", 0.3333, 0.0, 0.4845], ["C", 0.1667, 0.1667, 0.4845], ["C", 0.3333, 0.5, 0.4845], ["C", 0.5, 0.8333, 0.4845], ["C", 0.5, 0.3333, 0.4845], ["C", 0.6667, 0.6667, 0.4845], ["C", 0.8333, 0.0, 0.4845], ["C", 0.6667, 0.1667, 0.4845], ["C", 0.8333, 0.5, 0.4845], ["C", 0.0, 0.8333, 0.4845], ["C", 0.0, 0.3333, 0.4845], ["Si", 0.1667, 0.6667, 0.4424], ["Si", 0.3333, 0.0, 0.4424], ["Si", 0.1667, 0.1667, 0.4424], ["Si", 0.3333, 0.5, 0.4424], ["Si", 0.5, 0.8333, 0.4424], ["Si", 0.5, 0.3333, 0.4424], ["Si", 0.6667, 0.6667, 0.4424], ["Si", 0.8333, 0.0, 0.4424], ["Si", 0.6667, 0.1667, 0.4424], ["Si", 0.8333, 0.5, 0.4424], ["Si", 0.0, 0.8333, 0.4424], ["Si", 0.0, 0.3333, 0.4424], ["C", 1.0, 0.5, 0.4285], ["C", 0.1667, 0.8333, 0.4285], ["C", 0.0, 0.0, 0.4285], ["C", 0.1667, 0.3333, 0.4285], ["C", 0.3333, 0.6667, 0.4285], ["C", 0.3333, 0.1667, 0.4285], ["C", 0.5, 0.5, 0.4285], ["C", 0.6667, 0.8333, 0.4285], ["C", 0.5, 1.0, 0.4285], ["C", 0.6667, 0.3333, 0.4285], ["C", 0.8333, 0.6667, 0.4285], ["C", 0.8333, 0.1667, 0.4285], ["Si", 1.0, 0.5, 0.3863], ["Si", 0.1667, 0.8333, 0.3863], ["Si", 0.0, 0.0, 0.3863], ["Si", 0.1667, 0.3333, 0.3863], ["Si", 0.3333, 0.6667, 0.3863], ["Si", 0.3333, 0.1667, 0.3863], ["Si", 0.5, 0.5, 0.3863], ["Si", 0.6667, 0.8333, 0.3863], ["Si", 0.5, 1.0, 0.3863], ["Si", 0.6667, 0.3333, 0.3863], ["Si", 0.8333, 0.6667, 0.3863], ["Si", 0.8333, 0.1667, 0.3863], ["C", 0.1667, 0.6667, 0.3722], ["C", 0.3333, 0.0, 0.3722], ["C", 0.1667, 0.1667, 0.3722], ["C", 0.3333, 0.5, 0.3722], ["C", 0.5, 0.8333, 0.3722], ["C", 0.5, 0.3333, 0.3722], ["C", 0.6667, 0.6667, 0.3722], ["C", 0.8333, 0.0, 0.3722], ["C", 0.6667, 0.1667, 0.3722], ["C", 0.8333, 0.5, 0.3722], ["C", 0.0, 0.8333, 0.3722], ["C", 0.0, 0.3333, 0.3722], ["H", 0.1667, 0.6667, 0.3484], ["H", 0.3333, 0.0, 0.3484], ["H", 0.1667, 0.1667, 0.3484], ["H", 0.3333, 0.5, 0.3484], ["H", 0.5, 0.8333, 0.3484], ["H", 0.5, 0.3333, 0.3484], ["H", 0.6667, 0.6667, 0.3484], ["H", 0.8333, 0.0, 0.3484], ["H", 0.6667, 0.1667, 0.3484], ["H", 0.8333, 0.5, 0.3484], ["H", 0.0, 0.8333, 0.3484], ["H", 0.0, 0.3333, 0.3484], ["Si", 0.9969, 0.4987, 0.9989], ["Si", 0.1672, 0.8422, 0.9983], ["Si", 0.0061, 0.0067, 0.9994], ["Si", 0.1664, 0.3386, 0.0009], ["Si", 0.337, 0.676, 0.001], ["Si", 0.3357, 0.1737, 0.0017], ["Si", 0.4989, 0.508, 0.999], ["Si", 0.6717, 0.8363, 0.9984], ["Si", 0.5041, 0.0087, 0.0003], ["Si", 0.6676, 0.3378, 0.9988], ["Si", 0.8398, 0.6722, 0.0], ["Si", 0.8331, 0.1672, 0.9985], ["C", 0.1662, 0.671, 0.0124], ["C", 0.3351, 0.0053, 0.0142], ["C", 0.1691, 0.1724, 0.0146], ["C", 0.3339, 0.5069, 0.0141], ["C", 0.506, 0.8403, 0.0137], ["C", 0.5024, 0.3409, 0.0133], ["C", 0.6691, 0.6698, 0.0131], ["C", 0.8362, 0.0023, 0.0128], ["C", 0.6696, 0.1728, 0.0135], ["C", 0.8334, 0.5021, 0.0135], ["C", 0.0033, 0.8397, 0.0142], ["C", 0.9981, 0.3341, 0.0139], ["Si", 0.1662, 0.6674, 0.0554], ["Si", 0.3332, 0.0004, 0.056], ["Si", 0.1667, 0.1671, 0.0563], ["Si", 0.3335, 0.5014, 0.0562], ["Si", 0.5015, 0.8346, 0.0559], ["Si", 0.5009, 0.3351, 0.0559], ["Si", 0.6671, 0.6673, 0.0556], ["Si", 0.8337, 0.0001, 0.0554], ["Si", 0.6674, 0.168, 0.0557], ["Si", 0.8332, 0.5, 0.0557], ["Si", 0.0008, 0.8346, 0.0559], ["Si", 0.9991, 0.3332, 0.0558], ["C", 0.1667, 0.5, 0.07], ["C", 0.3333, 0.8333, 0.07], ["C", 0.1667, 1.0, 0.07], ["C", 0.3333, 0.3333, 0.07], ["C", 0.5, 0.6667, 0.07], ["C", 0.5, 0.1667, 0.07], ["C", 0.6667, 0.5, 0.07], ["C", 0.8333, 0.8333, 0.07], ["C", 0.6667, 1.0, 0.07], ["C", 0.8333, 0.3333, 0.07], ["C", 0.0, 0.6667, 0.07], ["C", 0.0, 0.1667, 0.07], ["Si", 0.1667, 0.5, 0.1122], ["Si", 0.3333, 0.8333, 0.1122], ["Si", 0.1667, 1.0, 0.1122], ["Si", 0.3333, 0.3333, 0.1122], ["Si", 0.5, 0.6667, 0.1122], ["Si", 0.5, 0.1667, 0.1122], ["Si", 0.6667, 0.5, 0.1122], ["Si", 0.8333, 0.8333, 0.1122], ["Si", 0.6667, 1.0, 0.1122], ["Si", 0.8333, 0.3333, 0.1122], ["Si", 0.0, 0.6667, 0.1122], ["Si", 0.0, 0.1667, 0.1122], ["C", 0.1667, 0.6667, 0.1263], ["C", 0.3333, 0.0, 0.1263], ["C", 0.1667, 0.1667, 0.1263], ["C", 0.3333, 0.5, 0.1263], ["C", 0.5, 0.8333, 0.1263], ["C", 0.5, 0.3333, 0.1263], ["C", 0.6667, 0.6667, 0.1263], ["C", 0.8333, 0.0, 0.1263], ["C", 0.6667, 0.1667, 0.1263], ["C", 0.8333, 0.5, 0.1263], ["C", 0.0, 0.8333, 0.1263], ["C", 0.0, 0.3333, 0.1263], ["Si", 0.1667, 0.6667, 0.1684], ["Si", 0.3333, 0.0, 0.1684], ["Si", 0.1667, 0.1667, 0.1684], ["Si", 0.3333, 0.5, 0.1684], ["Si", 0.5, 0.8333, 0.1684], ["Si", 0.5, 0.3333, 0.1684], ["Si", 0.6667, 0.6667, 0.1684], ["Si", 0.8333, 0.0, 0.1684], ["Si", 0.6667, 0.1667, 0.1684], ["Si", 0.8333, 0.5, 0.1684], ["Si", 0.0, 0.8333, 0.1684], ["Si", 0.0, 0.3333, 0.1684], ["C", 1.0, 0.5, 0.1823], ["C", 0.1667, 0.8333, 0.1823], ["C", 0.0, 0.0, 0.1823], ["C", 0.1667, 0.3333, 0.1823], ["C", 0.3333, 0.6667, 0.1823], ["C", 0.3333, 0.1667, 0.1823], ["C", 0.5, 0.5, 0.1823], ["C", 0.6667, 0.8333, 0.1823], ["C", 0.5, 1.0, 0.1823], ["C", 0.6667, 0.3333, 0.1823], ["C", 0.8333, 0.6667, 0.1823], ["C", 0.8333, 0.1667, 0.1823], ["Si", 1.0, 0.5, 0.2245], ["Si", 0.1667, 0.8333, 0.2245], ["Si", 0.0, 0.0, 0.2245], ["Si", 0.1667, 0.3333, 0.2245], ["Si", 0.3333, 0.6667, 0.2245], ["Si", 0.3333, 0.1667, 0.2245], ["Si", 0.5, 0.5, 0.2245], ["Si", 0.6667, 0.8333, 0.2245], ["Si", 0.5, 1.0, 0.2245], ["Si", 0.6667, 0.3333, 0.2245], ["Si", 0.8333, 0.6667, 0.2245], ["Si", 0.8333, 0.1667, 0.2245], ["C", 0.1667, 0.6667, 0.2385], ["C", 0.3333, 0.0, 0.2385], ["C", 0.1667, 0.1667, 0.2385], ["C", 0.3333, 0.5, 0.2385], ["C", 0.5, 0.8333, 0.2385], ["C", 0.5, 0.3333, 0.2385], ["C", 0.6667, 0.6667, 0.2385], ["C", 0.8333, 0.0, 0.2385], ["C", 0.6667, 0.1667, 0.2385], ["C", 0.8333, 0.5, 0.2385], ["C", 0.0, 0.8333, 0.2385], ["C", 0.0, 0.3333, 0.2385], ["H", 0.1667, 0.6667, 0.2624], ["H", 0.3333, 0.0, 0.2624], ["H", 0.1667, 0.1667, 0.2624], ["H", 0.3333, 0.5, 0.2624], ["H", 0.5, 0.8333, 0.2624], ["H", 0.5, 0.3333, 0.2624], ["H", 0.6667, 0.6667, 0.2624], ["H", 0.8333, 0.0, 0.2624], ["H", 0.6667, 0.1667, 0.2624], ["H", 0.8333, 0.5, 0.2624], ["H", 0.0, 0.8333, 0.2624], ["H", 0.0, 0.3333, 0.2624], ["Al", 0.9362, 0.1695, 0.7699], ["Ga", 0.8366, 0.0158, 0.7025], ["Al", 0.5352, 0.6541, 0.8694], ["O", 0.5585, 0.9683, 0.7488], ["O", 0.5464, 0.2077, 0.7519], ["O", 0.6585, 0.7239, 0.7513], ["O", 0.8104, 0.2304, 0.7786], ["O", 0.7719, 0.7502, 0.7996], ["O", 0.3513, 0.8535, 0.6978], ["O", 0.8215, 0.1529, 0.9626], ["N", 0.8036, 0.4155, 0.889], ["N", 0.5355, 0.5129, 0.6527], ["O", 0.8574, 0.0121, 0.7472], ["Al", 0.151, 0.3582, 0.9282], ["Al", 0.3688, 0.1141, 0.775], ["Al", 0.7473, 0.8113, 0.9278], ["Al", 0.8268, 0.1293, 0.925], ["O", 0.5169, 0.8129, 0.8592], ["O", 0.9953, 0.8483, 0.7532], ["O", 0.8569, 0.9084, 0.8521], ["Ga", 0.7183, 0.5358, 0.8964], ["O", 0.6619, 0.0087, 0.6927], ["Al", 0.6477, 0.1322, 0.6658], ["Ga", 0.4752, 0.8008, 0.8166], ["Al", 0.3443, 0.8602, 0.9487], ["O", 0.8612, 0.6834, 0.9643], ["O", 0.5124, 0.6155, 0.8258], ["O", 0.8264, 0.5091, 0.7625], ["Al", 0.6245, 0.0847, 0.7815], ["O", 0.659, 0.9671, 0.8071], ["O", 0.3292, 0.6609, 0.648], ["O", 0.3033, 0.9722, 0.7468], ["O", 0.9758, 0.3069, 0.9151], ["O", 0.6556, 0.3021, 0.6485], ["Al", 0.5724, 0.6309, 0.7865], ["Al", 0.1406, 0.1476, 0.8209], ["Ga", 0.5522, 0.3601, 0.6736], ["O", 0.1605, 0.3333, 0.6459], ["O", 0.3812, 0.148, 0.9106], ["O", 0.6777, 0.0978, 0.9028], ["O", 0.835, 0.1673, 0.853], ["Al", 0.8709, 0.4141, 0.7924], ["N", 0.3579, 0.8545, 0.9071], ["O", 0.837, 0.7222, 0.9126], ["O", 0.9665, 0.092, 0.8031], ["O", 0.8105, 0.1685, 0.6469], ["Al", 0.3998, 0.1012, 0.8358], ["O", 0.2525, 0.1708, 0.7545], ["O", 0.2805, 0.3288, 0.6935], ["O", 0.0936, 0.948, 0.9091], ["O", 0.5112, 0.4419, 0.7777], ["Al", 0.3329, 0.0017, 0.6687], ["Ga", 0.2942, 0.3551, 0.7674], ["O", 0.1704, 0.8584, 0.6483], ["N", 0.6084, 0.4731, 0.7087], ["O", 0.1356, 0.6168, 0.8611], ["O", 0.5044, 0.7102, 0.7006], ["O", 0.3853, 0.4704, 0.8728], ["O", 0.2914, 0.791, 0.8122], ["O", 0.3409, 0.1872, 0.9641], ["O", 0.0896, 0.3088, 0.7544], ["O", 0.3278, 0.162, 0.6486], ["Al", 0.9741, 0.6688, 0.7423], ["O", 0.5381, 0.4083, 0.9124], ["O", 0.4945, 0.0085, 0.9639], ["O", 0.1177, 0.1309, 0.8593], ["O", 0.0266, 0.0177, 0.9629], ["O", 0.0175, 0.1794, 0.6977], ["Ga", 0.5166, 0.7738, 0.7418], ["Al", 0.1821, 0.0923, 0.9399], ["Al", 0.5275, 0.9542, 0.8837], ["Ga", 0.9297, 0.5169, 0.8548], ["O", 0.2714, 0.5399, 0.9176], ["O", 0.0195, 0.5021, 0.646], ["Al", 0.4684, 0.0364, 0.7255], ["Ga", 0.9985, 0.8257, 0.6765], ["Ga", 0.2701, 0.9648, 0.8956], ["O", 0.6347, 0.813, 0.6476], ["O", 0.5709, 0.7112, 0.9096], ["N", 0.1765, 0.8575, 0.9596], ["N", 0.4234, 0.6863, 0.7793], ["O", 0.9853, 0.4838, 0.963], ["O", 0.1712, 0.0197, 0.6947], ["O", 0.2523, 0.941, 0.8554], ["O", 0.1613, 0.5139, 0.6987], ["O", 0.1424, 0.6645, 0.7484], ["O", 0.6707, 0.8247, 0.9614], ["Al", 0.689, 0.6981, 0.6686], ["O", 0.5355, 0.0943, 0.8597], ["O", 0.6539, 0.3321, 0.9619], ["Al", 0.4907, 0.832, 0.672], ["Ga", 0.2126, 0.6584, 0.8993], ["O", 0.84, 0.6995, 0.6478], ["Al", 0.179, 0.6901, 0.7089], ["Al", 0.5001, 0.272, 0.9402], ["O", 0.7926, 0.3862, 0.8289], ["Al", 0.1594, 0.9969, 0.7345], ["N", 0.0187, 0.7043, 0.7032], ["Al", 0.8215, 0.7395, 0.8368], ["Al", 0.8196, 0.0329, 0.8304], ["Al", 0.1538, 0.355, 0.7169], ["Al", 0.7234, 0.2268, 0.8679], ["O", 0.828, 0.8412, 0.6922], ["O", 0.2463, 0.3335, 0.8084], ["O", 0.044, 0.6443, 0.9151], ["O", 0.3576, 0.7046, 0.9632], ["Al", 0.8346, 0.8482, 0.7638], ["O", 0.0526, 0.5185, 0.8013], ["O", 0.0249, 0.0194, 0.648], ["Ga", 0.6258, 0.4105, 0.7468], ["O", 0.1677, 0.3406, 0.9653], ["Ga", 0.2228, 0.6364, 0.7824], ["Ga", 0.4487, 0.5039, 0.7046], ["Ga", 0.4012, 0.4174, 0.8338], ["Al", 0.0018, 0.7626, 0.9371], ["Al", 0.3725, 0.3056, 0.8897], ["O", 0.3321, 0.4849, 0.7372], ["O", 0.2125, 0.2434, 0.9147], ["Al", 0.1657, 0.4947, 0.6603], ["O", 0.4966, 0.1401, 0.6917], ["N", 0.4824, 0.9799, 0.6475], ["Al", 0.4419, 0.6264, 0.9399], ["O", 0.4898, 0.0982, 0.8018], ["O", 0.8618, 0.9905, 0.9117], ["O", 0.9697, 0.7069, 0.8395], ["O", 0.6869, 0.6193, 0.8626], ["O", 0.4848, 0.5194, 0.9627], ["Al", 0.1616, 0.7685, 0.8385], ["Ga", 0.9178, 0.4454, 0.9254], ["Al", 0.1553, 0.1705, 0.6722], ["O", 0.4228, 0.2699, 0.852], ["O", 0.2574, 0.0848, 0.8083], ["Al", 0.9869, 0.0029, 0.8828]]}, "structure_after_r2scan": {"lattice_angstrom": [[9.228, 5.328, 0.0], [-9.228, 5.328, 0.0], [0.0, 0.0, 44.87]], "sites_fractional": [["Si", 0.0011, 0.4976, 0.6108], ["Si", 0.1664, 0.834, 0.6111], ["Si", 0.002, 0.0003, 0.6117], ["Si", 0.1639, 0.3285, 0.6091], ["Si", 0.3331, 0.6641, 0.6105], ["Si", 0.3327, 0.1648, 0.6108], ["Si", 0.5056, 0.4995, 0.6143], ["Si", 0.662, 0.8295, 0.6105], ["Si", 0.4941, 0.9909, 0.6102], ["Si", 0.6648, 0.3244, 0.6111], ["Si", 0.8346, 0.6688, 0.6111], ["Si", 0.8289, 0.164, 0.6117], ["C", 0.1673, 0.6673, 0.5971], ["C", 0.3317, 0.9988, 0.5965], ["C", 0.1671, 0.1648, 0.5965], ["C", 0.3351, 0.4975, 0.598], ["C", 0.4978, 0.8283, 0.596], ["C", 0.5006, 0.3319, 0.5982], ["C", 0.6668, 0.6653, 0.5972], ["C", 0.8324, 0.9974, 0.5983], ["C", 0.6628, 0.1609, 0.5962], ["C", 0.8318, 0.4976, 0.5988], ["C", 0.0003, 0.8328, 0.5971], ["C", 0.9972, 0.3295, 0.5963], ["Si", 0.1671, 0.6672, 0.5549], ["Si", 0.333, 0.9999, 0.5546], ["Si", 0.1667, 0.1661, 0.5545], ["Si", 0.3345, 0.4999, 0.5552], ["Si", 0.4995, 0.8322, 0.5543], ["Si", 0.5, 0.3333, 0.5553], ["Si", 0.6663, 0.6662, 0.555], ["Si", 0.8332, 0.9995, 0.5553], ["Si", 0.6658, 0.1656, 0.5546], ["Si", 0.8328, 0.4994, 0.5553], ["Si", 0.0, 0.8334, 0.5549], ["Si", 0.999, 0.3323, 0.5546], ["C", 0.1667, 0.5, 0.5407], ["C", 0.3333, 0.8333, 0.5407], ["C", 0.1667, 1.0, 0.5407], ["C", 0.3333, 0.3333, 0.5407], ["C", 0.5, 0.6667, 0.5407], ["C", 0.5, 0.1667, 0.5407], ["C", 0.6667, 0.5, 0.5407], ["C", 0.8333, 0.8333, 0.5407], ["C", 0.6667, 1.0, 0.5407], ["C", 0.8333, 0.3333, 0.5407], ["C", 0.0, 0.6667, 0.5407], ["C", 0.0, 0.1667, 0.5407], ["Si", 0.1667, 0.5, 0.4985], ["Si", 0.3333, 0.8333, 0.4985], ["Si", 0.1667, 1.0, 0.4985], ["Si", 0.3333, 0.3333, 0.4985], ["Si", 0.5, 0.6667, 0.4985], ["Si", 0.5, 0.1667, 0.4985], ["Si", 0.6667, 0.5, 0.4985], ["Si", 0.8333, 0.8333, 0.4985], ["Si", 0.6667, 1.0, 0.4985], ["Si", 0.8333, 0.3333, 0.4985], ["Si", 0.0, 0.6667, 0.4985], ["Si", 0.0, 0.1667, 0.4985], ["C", 0.1667, 0.6667, 0.4845], ["C", 0.3333, 0.0, 0.4845], ["C", 0.1667, 0.1667, 0.4845], ["C", 0.3333, 0.5, 0.4845], ["C", 0.5, 0.8333, 0.4845], ["C", 0.5, 0.3333, 0.4845], ["C", 0.6667, 0.6667, 0.4845], ["C", 0.8333, 0.0, 0.4845], ["C", 0.6667, 0.1667, 0.4845], ["C", 0.8333, 0.5, 0.4845], ["C", 0.0, 0.8333, 0.4845], ["C", 0.0, 0.3333, 0.4845], ["Si", 0.1667, 0.6667, 0.4424], ["Si", 0.3333, 0.0, 0.4424], ["Si", 0.1667, 0.1667, 0.4424], ["Si", 0.3333, 0.5, 0.4424], ["Si", 0.5, 0.8333, 0.4424], ["Si", 0.5, 0.3333, 0.4424], ["Si", 0.6667, 0.6667, 0.4424], ["Si", 0.8333, 0.0, 0.4424], ["Si", 0.6667, 0.1667, 0.4424], ["Si", 0.8333, 0.5, 0.4424], ["Si", 0.0, 0.8333, 0.4424], ["Si", 0.0, 0.3333, 0.4424], ["C", 1.0, 0.5, 0.4285], ["C", 0.1667, 0.8333, 0.4285], ["C", 0.0, 0.0, 0.4285], ["C", 0.1667, 0.3333, 0.4285], ["C", 0.3333, 0.6667, 0.4285], ["C", 0.3333, 0.1667, 0.4285], ["C", 0.5, 0.5, 0.4285], ["C", 0.6667, 0.8333, 0.4285], ["C", 0.5, 1.0, 0.4285], ["C", 0.6667, 0.3333, 0.4285], ["C", 0.8333, 0.6667, 0.4285], ["C", 0.8333, 0.1667, 0.4285], ["Si", 1.0, 0.5, 0.3863], ["Si", 0.1667, 0.8333, 0.3863], ["Si", 0.0, 0.0, 0.3863], ["Si", 0.1667, 0.3333, 0.3863], ["Si", 0.3333, 0.6667, 0.3863], ["Si", 0.3333, 0.1667, 0.3863], ["Si", 0.5, 0.5, 0.3863], ["Si", 0.6667, 0.8333, 0.3863], ["Si", 0.5, 1.0, 0.3863], ["Si", 0.6667, 0.3333, 0.3863], ["Si", 0.8333, 0.6667, 0.3863], ["Si", 0.8333, 0.1667, 0.3863], ["C", 0.1667, 0.6667, 0.3722], ["C", 0.3333, 0.0, 0.3722], ["C", 0.1667, 0.1667, 0.3722], ["C", 0.3333, 0.5, 0.3722], ["C", 0.5, 0.8333, 0.3722], ["C", 0.5, 0.3333, 0.3722], ["C", 0.6667, 0.6667, 0.3722], ["C", 0.8333, 0.0, 0.3722], ["C", 0.6667, 0.1667, 0.3722], ["C", 0.8333, 0.5, 0.3722], ["C", 0.0, 0.8333, 0.3722], ["C", 0.0, 0.3333, 0.3722], ["H", 0.1667, 0.6667, 0.3484], ["H", 0.3333, 0.0, 0.3484], ["H", 0.1667, 0.1667, 0.3484], ["H", 0.3333, 0.5, 0.3484], ["H", 0.5, 0.8333, 0.3484], ["H", 0.5, 0.3333, 0.3484], ["H", 0.6667, 0.6667, 0.3484], ["H", 0.8333, 0.0, 0.3484], ["H", 0.6667, 0.1667, 0.3484], ["H", 0.8333, 0.5, 0.3484], ["H", 0.0, 0.8333, 0.3484], ["H", 0.0, 0.3333, 0.3484], ["Si", 0.9932, 0.4944, 0.9989], ["Si", 0.1647, 0.8373, 0.9984], ["Si", 0.0065, 0.006, 0.9994], ["Si", 0.166, 0.3362, 0.0009], ["Si", 0.3355, 0.6703, 0.001], ["Si", 0.3343, 0.1708, 0.002], ["Si", 0.4983, 0.5035, 0.9996], ["Si", 0.6695, 0.8341, 0.9984], ["Si", 0.5008, 0.0055, 0.0], ["Si", 0.6661, 0.3342, 0.999], ["Si", 0.8358, 0.6745, 0.9998], ["Si", 0.8306, 0.1629, 0.9991], ["C", 0.1645, 0.6668, 0.012], ["C", 0.3325, 0.0016, 0.0142], ["C", 0.1688, 0.1711, 0.0148], ["C", 0.3333, 0.5037, 0.0144], ["C", 0.5033, 0.8379, 0.0132], ["C", 0.5015, 0.3377, 0.0136], ["C", 0.6668, 0.6681, 0.0135], ["C", 0.8354, 0.9996, 0.013], ["C", 0.6675, 0.1691, 0.0136], ["C", 0.8317, 0.5032, 0.0128], ["C", 0.002, 0.8375, 0.0141], ["C", 0.9966, 0.3316, 0.0137], ["Si", 0.1659, 0.6665, 0.0554], ["Si", 0.3326, 0.9997, 0.0561], ["Si", 0.1666, 0.1671, 0.0564], ["Si", 0.3334, 0.5008, 0.0563], ["Si", 0.5012, 0.8344, 0.0558], ["Si", 0.5006, 0.3345, 0.056], ["Si", 0.6668, 0.6669, 0.0557], ["Si", 0.8338, 0.9995, 0.0555], ["Si", 0.6668, 0.167, 0.0558], ["Si", 0.8326, 0.5003, 0.0555], ["Si", 0.0008, 0.8343, 0.0559], ["Si", 0.9988, 0.3327, 0.0558], ["C", 0.1667, 0.5, 0.07], ["C", 0.3333, 0.8333, 0.07], ["C", 0.1667, 1.0, 0.07], ["C", 0.3333, 0.3333, 0.07], ["C", 0.5, 0.6667, 0.07], ["C", 0.5, 0.1667, 0.07], ["C", 0.6667, 0.5, 0.07], ["C", 0.8333, 0.8333, 0.07], ["C", 0.6667, 1.0, 0.07], ["C", 0.8333, 0.3333, 0.07], ["C", 0.0, 0.6667, 0.07], ["C", 0.0, 0.1667, 0.07], ["Si", 0.1667, 0.5, 0.1122], ["Si", 0.3333, 0.8333, 0.1122], ["Si", 0.1667, 1.0, 0.1122], ["Si", 0.3333, 0.3333, 0.1122], ["Si", 0.5, 0.6667, 0.1122], ["Si", 0.5, 0.1667, 0.1122], ["Si", 0.6667, 0.5, 0.1122], ["Si", 0.8333, 0.8333, 0.1122], ["Si", 0.6667, 1.0, 0.1122], ["Si", 0.8333, 0.3333, 0.1122], ["Si", 0.0, 0.6667, 0.1122], ["Si", 0.0, 0.1667, 0.1122], ["C", 0.1667, 0.6667, 0.1263], ["C", 0.3333, 0.0, 0.1263], ["C", 0.1667, 0.1667, 0.1263], ["C", 0.3333, 0.5, 0.1263], ["C", 0.5, 0.8333, 0.1263], ["C", 0.5, 0.3333, 0.1263], ["C", 0.6667, 0.6667, 0.1263], ["C", 0.8333, 0.0, 0.1263], ["C", 0.6667, 0.1667, 0.1263], ["C", 0.8333, 0.5, 0.1263], ["C", 0.0, 0.8333, 0.1263], ["C", 0.0, 0.3333, 0.1263], ["Si", 0.1667, 0.6667, 0.1684], ["Si", 0.3333, 0.0, 0.1684], ["Si", 0.1667, 0.1667, 0.1684], ["Si", 0.3333, 0.5, 0.1684], ["Si", 0.5, 0.8333, 0.1684], ["Si", 0.5, 0.3333, 0.1684], ["Si", 0.6667, 0.6667, 0.1684], ["Si", 0.8333, 0.0, 0.1684], ["Si", 0.6667, 0.1667, 0.1684], ["Si", 0.8333, 0.5, 0.1684], ["Si", 0.0, 0.8333, 0.1684], ["Si", 0.0, 0.3333, 0.1684], ["C", 1.0, 0.5, 0.1823], ["C", 0.1667, 0.8333, 0.1823], ["C", 0.0, 0.0, 0.1823], ["C", 0.1667, 0.3333, 0.1823], ["C", 0.3333, 0.6667, 0.1823], ["C", 0.3333, 0.1667, 0.1823], ["C", 0.5, 0.5, 0.1823], ["C", 0.6667, 0.8333, 0.1823], ["C", 0.5, 1.0, 0.1823], ["C", 0.6667, 0.3333, 0.1823], ["C", 0.8333, 0.6667, 0.1823], ["C", 0.8333, 0.1667, 0.1823], ["Si", 1.0, 0.5, 0.2245], ["Si", 0.1667, 0.8333, 0.2245], ["Si", 0.0, 0.0, 0.2245], ["Si", 0.1667, 0.3333, 0.2245], ["Si", 0.3333, 0.6667, 0.2245], ["Si", 0.3333, 0.1667, 0.2245], ["Si", 0.5, 0.5, 0.2245], ["Si", 0.6667, 0.8333, 0.2245], ["Si", 0.5, 1.0, 0.2245], ["Si", 0.6667, 0.3333, 0.2245], ["Si", 0.8333, 0.6667, 0.2245], ["Si", 0.8333, 0.1667, 0.2245], ["C", 0.1667, 0.6667, 0.2385], ["C", 0.3333, 0.0, 0.2385], ["C", 0.1667, 0.1667, 0.2385], ["C", 0.3333, 0.5, 0.2385], ["C", 0.5, 0.8333, 0.2385], ["C", 0.5, 0.3333, 0.2385], ["C", 0.6667, 0.6667, 0.2385], ["C", 0.8333, 0.0, 0.2385], ["C", 0.6667, 0.1667, 0.2385], ["C", 0.8333, 0.5, 0.2385], ["C", 0.0, 0.8333, 0.2385], ["C", 0.0, 0.3333, 0.2385], ["H", 0.1667, 0.6667, 0.2624], ["H", 0.3333, 0.0, 0.2624], ["H", 0.1667, 0.1667, 0.2624], ["H", 0.3333, 0.5, 0.2624], ["H", 0.5, 0.8333, 0.2624], ["H", 0.5, 0.3333, 0.2624], ["H", 0.6667, 0.6667, 0.2624], ["H", 0.8333, 0.0, 0.2624], ["H", 0.6667, 0.1667, 0.2624], ["H", 0.8333, 0.5, 0.2624], ["H", 0.0, 0.8333, 0.2624], ["H", 0.0, 0.3333, 0.2624], ["Al", 0.9363, 0.145, 0.7707], ["Ga", 0.8357, 0.0019, 0.7035], ["Al", 0.5334, 0.622, 0.8711], ["O", 0.5599, 0.9442, 0.7496], ["O", 0.5453, 0.1808, 0.7528], ["O", 0.6584, 0.7006, 0.7515], ["O", 0.8095, 0.2039, 0.7788], ["O", 0.7677, 0.7211, 0.7999], ["O", 0.3606, 0.8281, 0.7005], ["O", 0.8142, 0.1428, 0.9633], ["N", 0.8016, 0.3774, 0.8885], ["N", 0.539, 0.5088, 0.6528], ["O", 0.8565, 0.9888, 0.7478], ["Al", 0.1489, 0.3263, 0.9281], ["Al", 0.3658, 0.0842, 0.7752], ["Al", 0.7474, 0.7645, 0.933], ["Al", 0.8214, 0.0862, 0.9278], ["O", 0.51, 0.7763, 0.8605], ["O", 0.9939, 0.8251, 0.7545], ["O", 0.8441, 0.8725, 0.8529], ["Ga", 0.7089, 0.4913, 0.8953], ["O", 0.6622, 0.9974, 0.6934], ["Al", 0.6435, 0.119, 0.6665], ["Ga", 0.4733, 0.7673, 0.817], ["Al", 0.3389, 0.8448, 0.9484], ["O", 0.8507, 0.7044, 0.9631], ["O", 0.5065, 0.5848, 0.8256], ["O", 0.8246, 0.4833, 0.7606], ["Al", 0.6238, 0.0581, 0.7823], ["O", 0.6564, 0.9381, 0.8081], ["O", 0.3291, 0.6533, 0.6484], ["O", 0.3028, 0.9456, 0.7465], ["O", 0.9696, 0.2691, 0.9166], ["O", 0.6523, 0.2916, 0.6485], ["Al", 0.5701, 0.603, 0.7863], ["Al", 0.1383, 0.1164, 0.8216], ["Ga", 0.5579, 0.359, 0.6725], ["O", 0.1591, 0.3261, 0.6461], ["O", 0.3619, 0.1018, 0.9132], ["O", 0.6727, 0.0553, 0.9047], ["O", 0.831, 0.1396, 0.8535], ["Al", 0.8694, 0.3907, 0.7907], ["N", 0.3492, 0.8229, 0.9073], ["O", 0.8274, 0.6729, 0.9118], ["O", 0.9641, 0.0648, 0.8039], ["O", 0.8069, 0.1608, 0.6474], ["Al", 0.3964, 0.0675, 0.8361], ["O", 0.2497, 0.1415, 0.7547], ["O", 0.2789, 0.3154, 0.6933], ["O", 0.0805, 0.9071, 0.9087], ["O", 0.5088, 0.4146, 0.7774], ["Al", 0.3323, 0.0035, 0.6679], ["Ga", 0.2912, 0.3255, 0.7676], ["O", 0.1711, 0.8538, 0.6482], ["N", 0.6013, 0.4473, 0.7095], ["O", 0.1276, 0.5806, 0.8606], ["O", 0.514, 0.6935, 0.6999], ["O", 0.3837, 0.4374, 0.8735], ["O", 0.2896, 0.7573, 0.8127], ["O", 0.3392, 0.1734, 0.9646], ["O", 0.0895, 0.2852, 0.7551], ["O", 0.3286, 0.1594, 0.6485], ["Al", 0.9721, 0.6477, 0.7425], ["O", 0.5322, 0.3604, 0.9122], ["O", 0.4841, 0.004, 0.9631], ["O", 0.1066, 0.0913, 0.8598], ["O", 0.0324, 0.0199, 0.9633], ["O", 0.0156, 0.166, 0.6982], ["Ga", 0.5186, 0.7523, 0.7417], ["Al", 0.1826, 0.0542, 0.9407], ["Al", 0.5201, 0.9157, 0.8848], ["Ga", 0.9214, 0.4769, 0.853], ["O", 0.2662, 0.5107, 0.9172], ["O", 0.0219, 0.499, 0.6464], ["Al", 0.4691, 0.0088, 0.7252], ["Ga", 0.0003, 0.813, 0.676], ["Ga", 0.2569, 0.927, 0.8943], ["O", 0.6337, 0.808, 0.6474], ["O", 0.5696, 0.6777, 0.9113], ["N", 0.1698, 0.8465, 0.9589], ["N", 0.4235, 0.6609, 0.779], ["O", 0.9694, 0.4787, 0.963], ["O", 0.1743, 0.0084, 0.6942], ["O", 0.2476, 0.9045, 0.8546], ["O", 0.1607, 0.4987, 0.6993], ["O", 0.1374, 0.639, 0.749], ["O", 0.6688, 0.8216, 0.9617], ["Al", 0.6875, 0.6949, 0.6683], ["O", 0.5298, 0.06, 0.8618], ["O", 0.6515, 0.3197, 0.9624], ["Al", 0.4874, 0.8177, 0.672], ["Ga", 0.208, 0.6271, 0.8983], ["O", 0.8397, 0.6931, 0.648], ["Al", 0.1839, 0.6759, 0.7102], ["Al", 0.4954, 0.227, 0.9411], ["O", 0.7856, 0.3688, 0.8256], ["Al", 0.1577, 0.9676, 0.7337], ["N", 0.0313, 0.7041, 0.7044], ["Al", 0.815, 0.7053, 0.8371], ["Al", 0.8168, 0.0039, 0.8312], ["Al", 0.1532, 0.3387, 0.7175], ["Al", 0.7171, 0.1833, 0.8723], ["O", 0.8294, 0.8301, 0.6922], ["O", 0.2451, 0.3024, 0.8091], ["O", 0.0426, 0.6133, 0.9149], ["O", 0.3536, 0.6918, 0.9629], ["Al", 0.8329, 0.8245, 0.7647], ["O", 0.0507, 0.4909, 0.8008], ["O", 0.0247, 0.0136, 0.6479], ["Ga", 0.6202, 0.3804, 0.7467], ["O", 0.1707, 0.3432, 0.9654], ["Ga", 0.2224, 0.6084, 0.782], ["Ga", 0.4482, 0.4864, 0.705], ["Ga", 0.4009, 0.3872, 0.8344], ["Al", 0.9947, 0.7308, 0.9355], ["Al", 0.3645, 0.27, 0.8905], ["O", 0.3309, 0.462, 0.738], ["O", 0.207, 0.2093, 0.9154], ["Al", 0.1649, 0.486, 0.6607], ["O", 0.4927, 0.1196, 0.6927], ["N", 0.4781, 0.9697, 0.648], ["Al", 0.4314, 0.6039, 0.9398], ["O", 0.4866, 0.0674, 0.8025], ["O", 0.8559, 0.948, 0.9139], ["O", 0.9642, 0.6751, 0.8397], ["O", 0.6783, 0.5802, 0.8621], ["O", 0.4882, 0.5128, 0.9633], ["Al", 0.1535, 0.7313, 0.8376], ["Ga", 0.9165, 0.4119, 0.9252], ["Al", 0.1534, 0.1603, 0.672], ["O", 0.4129, 0.2325, 0.8529], ["O", 0.2537, 0.0529, 0.8086], ["Al", 0.9745, 0.9644, 0.8835]]}, "definitions": "The barrier for holes is the channel's valence edge less the insulator's, and that for electrons is the insulator's conduction edge less the channel's. By our own rule, the glass's valence edge passes over one filled level for every 20 anions, which in oxides usually puts it 0.2 to 0.7 eV under the highest, and with nitrogen can put it further. Its conduction edge passes over up to as many empty levels that are spread over fewer than ten atoms.", "run_times": ["r²SCAN and HSE06 on the channel's crystal (8 atoms): 8 s on 16 vCPUs (Intel Xeon).", "melt, quench and vibrations of the glass with PET-MAD, 6 runs (124 atoms): 2,344 to 2,467 s each on 4 vCPUs (AMD EPYC).", "r²SCAN relaxation of the glass in the DFT code, 6 runs (124 atoms): 138 to 359 s each on 16 vCPUs (AMD EPYC).", "levels of the glass in the DFT code, once with HSE06 and twice with dielectric-dependent PBE0, 6 runs (124 atoms): 211 to 644 s each on 16 vCPUs (AMD EPYC, Intel Xeon).", "melt and quench of the insulator on the channel with PET-MAD, 10 runs (301 atoms): 764 to 3,378 s each on 16 vCPUs (AMD EPYC, Intel Xeon).", "r²SCAN relaxation of the stack in the DFT code, 10 runs (397 atoms): 157 to 573 s each on 16 vCPUs (AMD EPYC, Intel Xeon)."]}